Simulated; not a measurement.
{"material": "amorphous Al₀.₉Si₀.₁O₁.₅₅ on InSb", "family": "amorphous insulators on silicon, germanium and other cubic channels", "design": {"channel": "InSb", "host": "Al", "guest": "Si", "share": 0.1, "nitrogen": 0}, "what": "one periodic stack of amorphous Al₀.₉Si₀.₁O₁.₅₅ and InSb(001), with two interfaces", "formula": "Al76In48O142Sb40Si8", "method": "A stack is periodic, with two abrupt interfaces on InSb(001), and has no native oxide, interlayer, hydrogen or fixed charge. Both of the channel's faces end in In. The insulator has just enough extra anions to take the electrons of the faces' cut bonds. The insulator was melted and quenched between the faces by the learned potential PET-MAD, with every mass set to 25 u, under restraints that keep the channel whole, its back bonds free of anions, the anions apart and the film unpolarised. Then r²SCAN relaxed it for up to about eight steps at one k-point, with the channel's inner planes held, and lined up the two sides by the potentials at their atoms. The insulator's edges are medians over 6 cells of the glass alone, which PET-MAD quenched and r²SCAN relaxed. They are from PBE0 with 1/ε∞ of exact exchange, in one snapshot of PET-MAD's zero-point and 300 K vibrations. The channel's edges are HSE06's at r²SCAN's lattice, with the valence edge raised as spin–orbit coupling raises r²SCAN's. The code is our DFT code, but for the channel's lattice and spin–orbit shift and the glass's ε∞, which are VASP's.", "check_against_measurements": {"summary": "This method failed its check, against internal photoemission from one group on 12 channels and photoemission from seven groups on silicon. Between channels, a change in the insulator's conduction edge over the channel's valence edge was 0.68 eV off (root mean square), where 0.5 was allowed and predicting no change gives 0.70. A change of insulator was 0.69 eV off for electrons, against 0.64, and 0.87 for holes, against 0.92. Without silica, both were about twice as far off as predicting no change. Against internal photoemission, the conduction edges of insulators other than silica lay 0.5 eV too low on silicon, on average, and 0.5 eV too high on germanium. Barriers for holes were 0.7 eV too high on average, and Al₂O₃'s and HfO₂'s on silicon 0.9 to 2.3 eV too high. Nine of the alloy channels weren't compared, SiGe among them. The channel's gap, which the barrier for electrons subtracts, is unchecked, as are the density, the permittivity and the bonds.", "properties": {}}, "caveats": ["The potential feels no long-range field, and it sets where the ions near the interface end up, and so the interface's dipole. Melting eight pairs again in r²SCAN moved their mean barriers by up to 0.7 eV, and the standard errors leave that out.", "A stack has a gap if r²SCAN gives it over 0.3 eV at its one k-point. The others are averaged in, and the mean is unsound if they are the majority.", "By our own rule, a cell is partly crystallised if its cations' strongest Bragg peak is over half a perfect crystal's. Glassy ones have 0.15 to 0.4 of it, and some lie between.", "The hybrid's gaps of these glasses can miss those of real films by about 2 eV either way. Silica's is 9.9 eV against a measured 8.9 (Afanas'ev and Stesmans, 2000)."], "caution": "Some of these results are doubtful; see the notes after them.", "against_photoemission": "This very pair wasn't compared. In the check's Al₂O₃ on InSb, the insulator's conduction edge over the channel's valence edge is 0.12 eV above one group's measured value, and the barrier for holes is 0.94 eV above what follows from that group's gap of the insulator. This design may miss by another amount.", "this_stack": {"electron_barrier_ev": 3.653, "hole_barrier_ev": 3.831, "r2scan_gap_at_one_k_point_ev": 1.053}, "mean_of_all_stacks": {"electron_barrier_ev": 3.342, "hole_barrier_ev": 4.142, "percent_with_a_gap": 100.0}, "partly_crystallised": false, "strongest_bragg_peak_of_the_cations": 0.169, "mean_atom_of_the_channel_faces": {"bonds_to_insulator_anions": 2.188, "bonds_to_insulator_cations": 0.562, "bonds_along_the_face": 0.0, "share_with_under_four_bonds": 0.0}, "largest_force_left_ev_angstrom": 0.036, "quench_ps": 13.8, "structure_from_learned_potential": {"lattice_angstrom": [[13.113, 0.0, 0.0], [0.0, 13.113, 0.0], [0.0, 0.0, 34.522]], "sites_fractional": [["In", 0.0292, 0.008, 0.4731], ["In", 0.2644, 0.274, 0.4795], ["In", 0.0112, 0.5358, 0.4817], ["In", 0.2473, 0.7272, 0.4683], ["In", 0.4866, 0.0061, 0.4634], ["In", 0.771, 0.2443, 0.4606], ["In", 0.4753, 0.468, 0.4654], ["In", 0.8127, 0.7989, 0.4828], ["Sb", 0.1202, 0.385, 0.4348], ["Sb", 0.3696, 0.148, 0.4231], ["Sb", 0.1314, 0.8681, 0.4253], ["Sb", 0.3818, 0.6204, 0.4219], ["Sb", 0.6282, 0.3685, 0.423], ["Sb", 0.8977, 0.1158, 0.4209], ["Sb", 0.6348, 0.8743, 0.431], ["Sb", 0.8731, 0.637, 0.4306], ["In", 0.0092, 0.2587, 0.3797], ["In", 0.2514, 0.0035, 0.3808], ["In", 0.0006, 0.7483, 0.3795], ["In", 0.2444, 0.496, 0.3802], ["In", 0.5034, 0.2513, 0.3759], ["In", 0.7487, 0.9988, 0.3802], ["In", 0.5103, 0.7598, 0.3796], ["In", 0.7528, 0.5058, 0.3804], ["Sb", 0.125, 0.125, 0.3324], ["Sb", 0.375, 0.375, 0.3324], ["Sb", 0.125, 0.625, 0.3324], ["Sb", 0.375, 0.875, 0.3324], ["Sb", 0.625, 0.125, 0.3324], ["Sb", 0.875, 0.375, 0.3324], ["Sb", 0.625, 0.625, 0.3324], ["Sb", 0.875, 0.875, 0.3324], ["In", 0.0, 0.0, 0.2849], ["In", 0.25, 0.25, 0.2849], ["In", 0.0, 0.5, 0.2849], ["In", 0.25, 0.75, 0.2849], ["In", 0.5, 0.0, 0.2849], ["In", 0.75, 0.25, 0.2849], ["In", 0.5, 0.5, 0.2849], ["In", 0.75, 0.75, 0.2849], ["Sb", 0.125, 0.375, 0.2374], ["Sb", 0.375, 0.125, 0.2374], ["Sb", 0.125, 0.875, 0.2374], ["Sb", 0.375, 0.625, 0.2374], ["Sb", 0.625, 0.375, 0.2374], ["Sb", 0.875, 0.125, 0.2374], ["Sb", 0.625, 0.875, 0.2374], ["Sb", 0.875, 0.625, 0.2374], ["In", 0.0, 0.25, 0.1899], ["In", 0.25, 0.0, 0.1899], ["In", 0.0, 0.75, 0.1899], ["In", 0.25, 0.5, 0.1899], ["In", 0.5, 0.25, 0.1899], ["In", 0.75, 0.0, 0.1899], ["In", 0.5, 0.75, 0.1899], ["In", 0.75, 0.5, 0.1899], ["Sb", 0.125, 0.125, 0.1424], ["Sb", 0.375, 0.375, 0.1424], ["Sb", 0.125, 0.625, 0.1424], ["Sb", 0.375, 0.875, 0.1424], ["Sb", 0.625, 0.125, 0.1424], ["Sb", 0.875, 0.375, 0.1424], ["Sb", 0.625, 0.625, 0.1424], ["Sb", 0.875, 0.875, 0.1424], ["In", 0.9983, 0.004, 0.0936], ["In", 0.2428, 0.2521, 0.0937], ["In", 0.9966, 0.5029, 0.0954], ["In", 0.2457, 0.7594, 0.0945], ["In", 0.4964, 0.998, 0.0931], ["In", 0.7434, 0.255, 0.0962], ["In", 0.4978, 0.5023, 0.096], ["In", 0.7421, 0.7573, 0.0951], ["Sb", 0.1059, 0.3722, 0.0468], ["Sb", 0.3553, 0.1127, 0.0459], ["Sb", 0.1332, 0.8911, 0.0431], ["Sb", 0.3797, 0.6346, 0.051], ["Sb", 0.6233, 0.3809, 0.0478], ["Sb", 0.856, 0.1238, 0.0493], ["Sb", 0.6019, 0.8536, 0.0453], ["Sb", 0.8772, 0.6374, 0.0496], ["In", 0.9526, 0.2684, 0.0014], ["In", 0.2337, 0.019, 0.9817], ["In", 0.9745, 0.7918, 0.0044], ["In", 0.2421, 0.5099, 0.0128], ["In", 0.453, 0.2818, 0.0156], ["In", 0.736, 0.9807, 0.0068], ["In", 0.5279, 0.6843, 0.9915], ["In", 0.7531, 0.5117, 0.0035], ["O", 0.8477, 0.232, 0.7166], ["Al", 0.8519, 0.4121, 0.5458], ["O", 0.1199, 0.6476, 0.4944], ["O", 0.4993, 0.3294, 0.7819], ["O", 0.3273, 0.9943, 0.7946], ["O", 0.1422, 0.5778, 0.5697], ["O", 0.7685, 0.801, 0.6808], ["Al", 0.0296, 0.4435, 0.7292], ["O", 0.9687, 0.4774, 0.5399], ["O", 0.159, 0.2945, 0.6615], ["Al", 0.6871, 0.0934, 0.8257], ["Al", 0.5195, 0.8233, 0.7152], ["O", 0.9354, 0.0063, 0.654], ["O", 0.6853, 0.7459, 0.813], ["Al", 0.0179, 0.5398, 0.5824], ["Al", 0.8839, 0.3091, 0.8604], ["O", 0.2491, 0.5707, 0.7935], ["O", 0.4247, 0.752, 0.9592], ["O", 0.3891, 0.711, 0.7772], ["O", 0.1736, 0.2132, 0.7324], ["O", 0.0987, 0.9648, 0.9486], ["O", 0.4703, 0.7351, 0.5133], ["O", 0.4222, 0.8759, 0.5745], ["O", 0.8819, 0.9383, 0.4932], ["Al", 0.0416, 0.3557, 0.6474], ["O", 0.3793, 0.0847, 0.578], ["O", 0.718, 0.6396, 0.8733], ["O", 0.2199, 0.8117, 0.9156], ["O", 0.6558, 0.6191, 0.6484], ["Al", 0.0548, 0.0903, 0.933], ["Al", 0.7517, 0.2382, 0.5462], ["Al", 0.1387, 0.7725, 0.7932], ["Al", 0.6275, 0.8562, 0.7933], ["O", 0.3429, 0.9936, 0.6379], ["O", 0.7408, 0.9705, 0.6278], ["O", 0.6496, 0.4662, 0.9077], ["O", 0.1296, 0.0791, 0.6692], ["O", 0.1338, 0.6755, 0.6855], ["Al", 0.7039, 0.6149, 0.8223], ["Al", 0.4994, 0.2192, 0.9219], ["O", 0.3437, 0.3539, 0.7142], ["Al", 0.3502, 0.8178, 0.9297], ["O", 0.4252, 0.2814, 0.9568], ["Al", 0.8753, 0.183, 0.7605], ["O", 0.9501, 0.0639, 0.7622], ["O", 0.3768, 0.1877, 0.8174], ["Al", 0.5088, 0.2519, 0.6589], ["O", 0.0548, 0.8732, 0.699], ["Al", 0.7638, 0.6606, 0.5537], ["O", 0.2915, 0.9985, 0.8694], ["O", 0.3283, 0.5238, 0.5726], ["O", 0.479, 0.5643, 0.6424], ["O", 0.6463, 0.3409, 0.5497], ["O", 0.0214, 0.3039, 0.8463], ["Al", 0.0073, 0.9388, 0.7481], ["O", 0.9909, 0.2481, 0.7741], ["Al", 0.5785, 0.6681, 0.5175], ["O", 0.2565, 0.3478, 0.9221], ["Al", 0.7787, 0.8873, 0.5902], ["Al", 0.5093, 0.8654, 0.8645], ["Al", 0.7594, 0.8853, 0.7188], ["O", 0.5806, 0.1677, 0.821], ["O", 0.844, 0.1931, 0.8723], ["O", 0.6168, 0.622, 0.567], ["O", 0.9061, 0.98, 0.9145], ["Si", 0.6482, 0.3866, 0.7086], ["O", 0.3616, 0.4089, 0.0045], ["Si", 0.383, 0.0211, 0.9019], ["Al", 0.2173, 0.3295, 0.7074], ["O", 0.8336, 0.3138, 0.5822], ["O", 0.9638, 0.6197, 0.8794], ["O", 0.1846, 0.781, 0.747], ["O", 0.8419, 0.5772, 0.9388], ["Al", 0.6307, 0.4863, 0.546], ["Al", 0.6661, 0.0596, 0.5361], ["O", 0.5016, 0.4832, 0.8532], ["Si", 0.3444, 0.6003, 0.7658], ["Al", 0.3915, 0.7585, 0.5519], ["Si", 0.4845, 0.2024, 0.7954], ["Al", 0.8221, 0.8993, 0.9371], ["Al", 0.0777, 0.1432, 0.7671], ["Al", 0.2098, 0.4729, 0.5955], ["Al", 0.0935, 0.19, 0.8524], ["O", 0.393, 0.2118, 0.6352], ["O", 0.7171, 0.0501, 0.8727], ["O", 0.6965, 0.7248, 0.5144], ["O", 0.4986, 0.8651, 0.8129], ["O", 0.8629, 0.8987, 0.753], ["O", 0.7034, 0.9595, 0.9466], ["Al", 0.9129, 0.4563, 0.9391], ["O", 0.2557, 0.5173, 0.9527], ["Al", 0.9858, 0.3705, 0.8003], ["O", 0.664, 0.1487, 0.5756], ["O", 0.2768, 0.1875, 0.529], ["O", 0.2444, 0.8475, 0.6792], ["Al", 0.9384, 0.6372, 0.8275], ["O", 0.7885, 0.1288, 0.7932], ["O", 0.2169, 0.9745, 0.5532], ["O", 0.4997, 0.9887, 0.889], ["Al", 0.216, 0.5691, 0.6886], ["Al", 0.4429, 0.0863, 0.6259], ["O", 0.1877, 0.1396, 0.9451], ["O", 0.0747, 0.4431, 0.6118], ["O", 0.4552, 0.4752, 0.9275], ["Si", 0.1559, 0.7879, 0.7024], ["Al", 0.3475, 0.9276, 0.6837], ["O", 0.2574, 0.5392, 0.6401], ["Al", 0.2637, 0.2157, 0.9141], ["O", 0.8477, 0.3593, 0.8143], ["Al", 0.8811, 0.2002, 0.6042], ["O", 0.365, 0.9892, 0.5046], ["Al", 0.5543, 0.6527, 0.6115], ["O", 0.6533, 0.5029, 0.8016], ["Al", 0.786, 0.4531, 0.7846], ["O", 0.6333, 0.8611, 0.7409], ["O", 0.1689, 0.0837, 0.4757], ["O", 0.7013, 0.9653, 0.8025], ["O", 0.3832, 0.1435, 0.9087], ["O", 0.3159, 0.5904, 0.72], ["O", 0.7381, 0.3936, 0.6775], ["O", 0.9116, 0.8898, 0.5799], ["O", 0.8795, 0.7116, 0.5314], ["O", 0.9794, 0.1722, 0.9588], ["O", 0.4717, 0.8802, 0.6703], ["Al", 0.0942, 0.9237, 0.5648], ["O", 0.5442, 0.9996, 0.6043], ["O", 0.0054, 0.76, 0.9428], ["O", 0.5731, 0.3202, 0.6232], ["Al", 0.3689, 0.8414, 0.7896], ["Al", 0.9462, 0.7559, 0.5723], ["O", 0.5828, 0.5392, 0.5018], ["Al", 0.1809, 0.4619, 0.9163], ["O", 0.9003, 0.9833, 0.8346], ["O", 0.6339, 0.8425, 0.8771], ["Al", 0.91, 0.6873, 0.9176], ["O", 0.0241, 0.0062, 0.5356], ["O", 0.8142, 0.7821, 0.9114], ["O", 0.5835, 0.1301, 0.9372], ["Al", 0.2492, 0.0178, 0.601], ["O", 0.8674, 0.4, 0.981], ["O", 0.0757, 0.7891, 0.5587], ["O", 0.6569, 0.6131, 0.9672], ["Al", 0.1991, 0.0907, 0.7126], ["O", 0.7736, 0.752, 0.5963], ["Al", 0.3607, 0.4091, 0.9518], ["O", 0.7471, 0.9579, 0.5489], ["O", 0.1193, 0.0244, 0.7432], ["Al", 0.153, 0.6871, 0.5416], ["O", 0.2202, 0.194, 0.8677], ["Al", 0.6542, 0.0851, 0.6206], ["O", 0.4187, 0.8938, 0.7404], ["Si", 0.8182, 0.0342, 0.6598], ["O", 0.9656, 0.3933, 0.6858], ["O", 0.9517, 0.6427, 0.5985], ["O", 0.0467, 0.4704, 0.9295], ["Al", 0.0892, 0.8522, 0.921], ["O", 0.1495, 0.4966, 0.8671], ["O", 0.0014, 0.2337, 0.6256], ["Al", 0.7452, 0.7748, 0.8641], ["O", 0.5097, 0.4505, 0.5684], ["Al", 0.6339, 0.0304, 0.9113], ["O", 0.7657, 0.518, 0.55], ["O", 0.7666, 0.0114, 0.7003], ["Al", 0.8831, 0.0682, 0.877], ["Al", 0.5572, 0.59, 0.6836], ["Al", 0.1252, 0.1822, 0.6368], ["Al", 0.4539, 0.3938, 0.736], ["Al", 0.1317, 0.5328, 0.8124], ["O", 0.5293, 0.3116, 0.8892], ["O", 0.993, 0.4978, 0.826], ["Al", 0.8418, 0.3608, 0.7091], ["Si", 0.5337, 0.434, 0.8947], ["O", 0.4796, 0.1306, 0.7567], ["O", 0.9019, 0.4422, 0.7493], ["O", 0.068, 0.6637, 0.8083], ["O", 0.0853, 0.8665, 0.8694], ["Al", 0.4403, 0.992, 0.5483], ["O", 0.4422, 0.2798, 0.5628], ["O", 0.5652, 0.4817, 0.7136], ["O", 0.7132, 0.1548, 0.5058], ["Al", 0.3974, 0.0292, 0.7539], ["O", 0.1245, 0.9473, 0.6145], ["O", 0.0403, 0.8683, 0.7916], ["O", 0.1489, 0.4552, 0.7038], ["O", 0.8849, 0.7691, 0.8396], ["O", 0.8192, 0.3243, 0.5098], ["O", 0.5589, 0.127, 0.6538], ["Al", 0.3188, 0.2193, 0.5799], ["O", 0.7913, 0.1446, 0.6389], ["Al", 0.012, 0.4899, 0.8768], ["O", 0.3663, 0.3983, 0.5012], ["Al", 0.3685, 0.5805, 0.6158], ["O", 0.7184, 0.3802, 0.7476], ["Al", 0.7062, 0.579, 0.9194], ["O", 0.3225, 0.0437, 0.7109], ["O", 0.1435, 0.126, 0.8105], ["O", 0.5503, 0.0149, 0.5209], ["O", 0.0276, 0.1067, 0.883], ["O", 0.8664, 0.1242, 0.5619], ["Al", 0.9758, 0.8724, 0.8375], ["O", 0.8956, 0.4148, 0.8914], ["O", 0.2094, 0.1481, 0.6014], ["O", 0.4223, 0.6918, 0.5952], ["O", 0.3866, 0.8237, 0.8803], ["O", 0.5502, 0.3057, 0.7038], ["O", 0.3506, 0.9571, 0.9414], ["Al", 0.2502, 0.0591, 0.514], ["Al", 0.5245, 0.4549, 0.8062], ["O", 0.2704, 0.7429, 0.5314], ["Al", 0.8342, 0.9969, 0.7892], ["O", 0.5937, 0.7844, 0.62], ["Si", 0.5465, 0.3317, 0.5791], ["Al", 0.0594, 0.9641, 0.659], ["Al", 0.2772, 0.1019, 0.8277], ["O", 0.8523, 0.8778, 0.9866], ["O", 0.2658, 0.3515, 0.5794], ["O", 0.2487, 0.8162, 0.8193], ["O", 0.4346, 0.5059, 0.7709], ["O", 0.5295, 0.6973, 0.7078], ["Al", 0.4994, 0.8778, 0.619], ["O", 0.8258, 0.5819, 0.8042], ["Al", 0.8885, 0.9965, 0.5416], ["Al", 0.7118, 0.739, 0.6441], ["O", 0.0931, 0.4301, 0.7747], ["Al", 0.2423, 0.8636, 0.8664], ["Al", 0.3761, 0.4086, 0.5526]]}, "structure_after_r2scan": {"lattice_angstrom": [[13.113, 0.0, 0.0], [0.0, 13.113, 0.0], [0.0, 0.0, 34.522]], "sites_fractional": [["In", 0.0326, 0.0013, 0.4742], ["In", 0.2656, 0.2617, 0.4798], ["In", 0.0135, 0.5292, 0.4826], ["In", 0.2487, 0.722, 0.4693], ["In", 0.4902, 0.9997, 0.4658], ["In", 0.7711, 0.2416, 0.4617], ["In", 0.4749, 0.4616, 0.467], ["In", 0.8138, 0.7931, 0.4844], ["Sb", 0.1232, 0.3797, 0.4359], ["Sb", 0.3754, 0.1419, 0.4242], ["Sb", 0.1349, 0.8638, 0.4258], ["Sb", 0.3843, 0.6163, 0.4231], ["Sb", 0.6284, 0.3655, 0.4237], ["Sb", 0.9003, 0.1141, 0.4229], ["Sb", 0.6372, 0.8716, 0.4317], ["Sb", 0.8763, 0.6335, 0.4318], ["In", 0.0085, 0.2582, 0.3801], ["In", 0.2522, 0.0027, 0.381], ["In", 0.0005, 0.7466, 0.3798], ["In", 0.2442, 0.4954, 0.3807], ["In", 0.503, 0.2509, 0.3758], ["In", 0.7491, 0.9996, 0.3807], ["In", 0.5102, 0.7587, 0.3801], ["In", 0.7529, 0.5057, 0.3813], ["Sb", 0.125, 0.125, 0.3324], ["Sb", 0.375, 0.375, 0.3324], ["Sb", 0.125, 0.625, 0.3324], ["Sb", 0.375, 0.875, 0.3324], ["Sb", 0.625, 0.125, 0.3324], ["Sb", 0.875, 0.375, 0.3324], ["Sb", 0.625, 0.625, 0.3324], ["Sb", 0.875, 0.875, 0.3324], ["In", 0.0, 0.0, 0.2849], ["In", 0.25, 0.25, 0.2849], ["In", 0.0, 0.5, 0.2849], ["In", 0.25, 0.75, 0.2849], ["In", 0.5, 0.0, 0.2849], ["In", 0.75, 0.25, 0.2849], ["In", 0.5, 0.5, 0.2849], ["In", 0.75, 0.75, 0.2849], ["Sb", 0.125, 0.375, 0.2374], ["Sb", 0.375, 0.125, 0.2374], ["Sb", 0.125, 0.875, 0.2374], ["Sb", 0.375, 0.625, 0.2374], ["Sb", 0.625, 0.375, 0.2374], ["Sb", 0.875, 0.125, 0.2374], ["Sb", 0.625, 0.875, 0.2374], ["Sb", 0.875, 0.625, 0.2374], ["In", 0.0, 0.25, 0.1899], ["In", 0.25, 0.0, 0.1899], ["In", 0.0, 0.75, 0.1899], ["In", 0.25, 0.5, 0.1899], ["In", 0.5, 0.25, 0.1899], ["In", 0.75, 0.0, 0.1899], ["In", 0.5, 0.75, 0.1899], ["In", 0.75, 0.5, 0.1899], ["Sb", 0.125, 0.125, 0.1424], ["Sb", 0.375, 0.375, 0.1424], ["Sb", 0.125, 0.625, 0.1424], ["Sb", 0.375, 0.875, 0.1424], ["Sb", 0.625, 0.125, 0.1424], ["Sb", 0.875, 0.375, 0.1424], ["Sb", 0.625, 0.625, 0.1424], ["Sb", 0.875, 0.875, 0.1424], ["In", 0.998, 0.0042, 0.0935], ["In", 0.2445, 0.2501, 0.093], ["In", 0.9987, 0.5008, 0.0953], ["In", 0.2476, 0.7583, 0.0945], ["In", 0.4943, 0.9995, 0.0933], ["In", 0.7446, 0.2538, 0.0963], ["In", 0.4968, 0.5031, 0.0959], ["In", 0.746, 0.754, 0.0953], ["Sb", 0.1078, 0.371, 0.0459], ["Sb", 0.3566, 0.1112, 0.0445], ["Sb", 0.1361, 0.8915, 0.0435], ["Sb", 0.3827, 0.637, 0.0497], ["Sb", 0.6266, 0.3826, 0.0481], ["Sb", 0.8568, 0.1232, 0.0487], ["Sb", 0.6049, 0.8531, 0.0462], ["Sb", 0.8807, 0.6354, 0.0488], ["In", 0.9568, 0.2645, 0.0007], ["In", 0.2298, 0.0144, 0.9804], ["In", 0.981, 0.7885, 0.0044], ["In", 0.2466, 0.5086, 0.0121], ["In", 0.4588, 0.281, 0.0166], ["In", 0.7407, 0.9769, 0.0069], ["In", 0.5386, 0.6879, 0.9929], ["In", 0.7577, 0.509, 0.0031], ["O", 0.8481, 0.2246, 0.7181], ["Al", 0.8507, 0.4085, 0.5469], ["O", 0.1227, 0.6404, 0.4951], ["O", 0.5033, 0.3212, 0.7834], ["O", 0.3279, 0.9889, 0.7957], ["O", 0.1404, 0.5687, 0.5702], ["O", 0.7695, 0.7932, 0.6817], ["Al", 0.0343, 0.4341, 0.7302], ["O", 0.9678, 0.4718, 0.541], ["O", 0.1609, 0.2858, 0.6619], ["Al", 0.6906, 0.0855, 0.8262], ["Al", 0.5229, 0.8178, 0.7161], ["O", 0.9376, 0.9974, 0.6561], ["O", 0.6898, 0.74, 0.8132], ["Al", 0.0169, 0.5323, 0.584], ["Al", 0.8864, 0.3051, 0.8613], ["O", 0.254, 0.5611, 0.7941], ["O", 0.432, 0.7461, 0.9593], ["O", 0.3948, 0.701, 0.7781], ["O", 0.1776, 0.2058, 0.7327], ["O", 0.0977, 0.9531, 0.9481], ["O", 0.4716, 0.7329, 0.5134], ["O", 0.4271, 0.8706, 0.5757], ["O", 0.8844, 0.9322, 0.4941], ["Al", 0.0432, 0.3468, 0.6485], ["O", 0.3829, 0.0806, 0.5794], ["O", 0.7244, 0.6363, 0.8738], ["O", 0.2274, 0.8049, 0.9158], ["O", 0.6548, 0.6114, 0.6489], ["Al", 0.0372, 0.0713, 0.9316], ["Al", 0.7416, 0.2421, 0.5471], ["Al", 0.1436, 0.7659, 0.7942], ["Al", 0.631, 0.8496, 0.7937], ["O", 0.3464, 0.9863, 0.6389], ["O", 0.7428, 0.9645, 0.6289], ["O", 0.6548, 0.4615, 0.908], ["O", 0.1318, 0.0704, 0.6699], ["O", 0.1384, 0.6672, 0.6873], ["Al", 0.7087, 0.6094, 0.8227], ["Al", 0.5034, 0.2134, 0.9226], ["O", 0.3495, 0.3443, 0.7139], ["Al", 0.3574, 0.813, 0.9303], ["O", 0.4341, 0.2777, 0.958], ["Al", 0.8781, 0.176, 0.7617], ["O", 0.9523, 0.0564, 0.7637], ["O", 0.3801, 0.1812, 0.8188], ["Al", 0.5083, 0.2462, 0.6616], ["O", 0.0591, 0.8639, 0.7002], ["Al", 0.764, 0.6557, 0.5551], ["O", 0.2961, 0.9931, 0.8702], ["O", 0.3243, 0.5173, 0.5728], ["O", 0.4759, 0.5613, 0.6437], ["O", 0.6408, 0.3394, 0.5527], ["O", 0.0232, 0.297, 0.8466], ["Al", 0.0103, 0.9314, 0.749], ["O", 0.994, 0.2418, 0.7743], ["Al", 0.5785, 0.6638, 0.5183], ["O", 0.2605, 0.3395, 0.9231], ["Al", 0.7812, 0.8801, 0.5917], ["Al", 0.5147, 0.8609, 0.8648], ["Al", 0.7625, 0.8779, 0.7196], ["O", 0.5835, 0.1585, 0.8218], ["O", 0.8424, 0.191, 0.8735], ["O", 0.6149, 0.6188, 0.568], ["O", 0.9094, 0.9902, 0.9184], ["Si", 0.6522, 0.3811, 0.7092], ["O", 0.3628, 0.4036, 0.0047], ["Si", 0.3873, 0.0166, 0.9027], ["Al", 0.2222, 0.3205, 0.7074], ["O", 0.8337, 0.3037, 0.5814], ["O", 0.9693, 0.6145, 0.8795], ["O", 0.1914, 0.7741, 0.7483], ["O", 0.8464, 0.5743, 0.9388], ["Al", 0.6281, 0.4844, 0.5483], ["Al", 0.6742, 0.0542, 0.5376], ["O", 0.5055, 0.4763, 0.8541], ["Si", 0.3492, 0.5906, 0.7667], ["Al", 0.3928, 0.7556, 0.5522], ["Si", 0.4872, 0.1947, 0.7965], ["Al", 0.8285, 0.8986, 0.9376], ["Al", 0.0804, 0.1365, 0.7674], ["Al", 0.208, 0.4653, 0.5966], ["Al", 0.0954, 0.183, 0.8526], ["O", 0.3933, 0.205, 0.6378], ["O", 0.724, 0.0425, 0.8733], ["O", 0.6976, 0.7178, 0.5152], ["O", 0.5025, 0.8582, 0.8133], ["O", 0.8665, 0.891, 0.7536], ["O", 0.7075, 0.9536, 0.947], ["Al", 0.9178, 0.4532, 0.9393], ["O", 0.2614, 0.5116, 0.9522], ["Al", 0.9884, 0.3643, 0.8008], ["O", 0.6695, 0.1444, 0.577], ["O", 0.2791, 0.1802, 0.5303], ["O", 0.2489, 0.8393, 0.6802], ["Al", 0.9436, 0.6302, 0.8276], ["O", 0.7924, 0.1214, 0.7946], ["O", 0.2229, 0.9655, 0.5551], ["O", 0.5042, 0.9844, 0.8892], ["Al", 0.2196, 0.5602, 0.6898], ["Al", 0.4451, 0.0817, 0.6273], ["O", 0.1852, 0.1302, 0.9441], ["O", 0.0738, 0.4355, 0.6131], ["O", 0.4605, 0.4678, 0.9281], ["Si", 0.1609, 0.7799, 0.7038], ["Al", 0.3507, 0.921, 0.6849], ["O", 0.2576, 0.5311, 0.6408], ["Al", 0.2622, 0.207, 0.9146], ["O", 0.8506, 0.3539, 0.8151], ["Al", 0.8828, 0.1904, 0.604], ["O", 0.3707, 0.9826, 0.5069], ["Al", 0.5519, 0.6478, 0.6126], ["O", 0.6573, 0.497, 0.8025], ["Al", 0.7901, 0.4479, 0.7856], ["O", 0.6366, 0.8548, 0.7417], ["O", 0.1732, 0.0766, 0.4776], ["O", 0.7046, 0.9584, 0.8031], ["O", 0.3856, 0.1388, 0.91], ["O", 0.3207, 0.5806, 0.7209], ["O", 0.7426, 0.3869, 0.6782], ["O", 0.914, 0.8795, 0.5816], ["O", 0.8807, 0.7052, 0.5332], ["O", 0.9804, 0.1636, 0.9596], ["O", 0.476, 0.877, 0.6719], ["Al", 0.1013, 0.912, 0.566], ["O", 0.547, 0.9955, 0.6051], ["O", 0.012, 0.7504, 0.9435], ["O", 0.5685, 0.3201, 0.6263], ["Al", 0.3735, 0.831, 0.7901], ["Al", 0.9495, 0.7471, 0.5739], ["O", 0.5812, 0.5339, 0.5034], ["Al", 0.1859, 0.4544, 0.9165], ["O", 0.901, 0.9735, 0.8362], ["O", 0.6397, 0.8386, 0.8771], ["Al", 0.9152, 0.6831, 0.9173], ["O", 0.031, 0.9902, 0.5359], ["O", 0.8247, 0.7837, 0.9103], ["O", 0.5878, 0.1234, 0.9373], ["Al", 0.2516, 0.0099, 0.6027], ["O", 0.8714, 0.3974, 0.9811], ["O", 0.0792, 0.7786, 0.5605], ["O", 0.6621, 0.6108, 0.9669], ["Al", 0.2015, 0.0831, 0.7131], ["O", 0.7718, 0.7452, 0.5977], ["Al", 0.3651, 0.4022, 0.9521], ["O", 0.7506, 0.949, 0.55], ["O", 0.1206, 0.0178, 0.7434], ["Al", 0.1559, 0.6777, 0.5426], ["O", 0.2221, 0.1873, 0.8678], ["Al", 0.6579, 0.0807, 0.622], ["O", 0.4211, 0.8861, 0.7417], ["Si", 0.8206, 0.0273, 0.6611], ["O", 0.9691, 0.3838, 0.6874], ["O", 0.9519, 0.6354, 0.6006], ["O", 0.0519, 0.4649, 0.9299], ["Al", 0.0969, 0.8399, 0.9209], ["O", 0.1547, 0.4883, 0.8673], ["O", 0.002, 0.2261, 0.6264], ["Al", 0.7514, 0.7711, 0.8638], ["O", 0.5055, 0.4496, 0.5708], ["Al", 0.6381, 0.0239, 0.9116], ["O", 0.7638, 0.5133, 0.5526], ["O", 0.7681, 0.004, 0.7015], ["Al", 0.8795, 0.0656, 0.8766], ["Al", 0.5565, 0.5838, 0.6842], ["Al", 0.1251, 0.1735, 0.6375], ["Al", 0.4581, 0.3844, 0.7372], ["Al", 0.1364, 0.5242, 0.8129], ["O", 0.5365, 0.3049, 0.8899], ["O", 0.9974, 0.4917, 0.8264], ["Al", 0.845, 0.3536, 0.7106], ["Si", 0.5391, 0.4274, 0.8955], ["O", 0.4806, 0.1239, 0.7576], ["O", 0.9071, 0.4347, 0.7506], ["O", 0.0735, 0.6562, 0.8085], ["O", 0.0877, 0.8566, 0.8699], ["Al", 0.4477, 0.9883, 0.5507], ["O", 0.4403, 0.2769, 0.5651], ["O", 0.568, 0.475, 0.7135], ["O", 0.7166, 0.1527, 0.5075], ["Al", 0.3985, 0.022, 0.7553], ["O", 0.1277, 0.9376, 0.6158], ["O", 0.0448, 0.8612, 0.7922], ["O", 0.1533, 0.4457, 0.7047], ["O", 0.8891, 0.7614, 0.8391], ["O", 0.8092, 0.3275, 0.5103], ["O", 0.5618, 0.1233, 0.6546], ["Al", 0.3183, 0.2125, 0.5811], ["O", 0.7935, 0.1379, 0.6402], ["Al", 0.0174, 0.4846, 0.8772], ["O", 0.3656, 0.3903, 0.502], ["Al", 0.3671, 0.5738, 0.6157], ["O", 0.7225, 0.377, 0.7482], ["Al", 0.7108, 0.5746, 0.9195], ["O", 0.3249, 0.0361, 0.7119], ["O", 0.1463, 0.1193, 0.8107], ["O", 0.5562, 0.0132, 0.5226], ["O", 0.0255, 0.1002, 0.8814], ["O", 0.8788, 0.1064, 0.5653], ["Al", 0.9798, 0.8643, 0.8378], ["O", 0.9003, 0.4111, 0.8919], ["O", 0.2105, 0.1395, 0.6025], ["O", 0.4215, 0.6842, 0.5947], ["O", 0.3928, 0.8192, 0.8806], ["O", 0.5555, 0.2981, 0.706], ["O", 0.3555, 0.9517, 0.9418], ["Al", 0.2547, 0.0509, 0.5159], ["Al", 0.5293, 0.4472, 0.8073], ["O", 0.2716, 0.7371, 0.5321], ["Al", 0.8379, 0.9891, 0.7899], ["O", 0.5927, 0.778, 0.6219], ["Si", 0.5413, 0.3319, 0.5822], ["Al", 0.0618, 0.9548, 0.6601], ["Al", 0.2792, 0.0958, 0.8285], ["O", 0.859, 0.8758, 0.9868], ["O", 0.2635, 0.344, 0.5805], ["O", 0.2547, 0.8081, 0.8201], ["O", 0.4392, 0.4964, 0.7717], ["O", 0.5326, 0.6921, 0.7084], ["Al", 0.502, 0.8741, 0.6206], ["O", 0.8302, 0.5758, 0.8046], ["Al", 0.8957, 0.9846, 0.5435], ["Al", 0.711, 0.7312, 0.6453], ["O", 0.0975, 0.4221, 0.7756], ["Al", 0.2521, 0.8568, 0.8669], ["Al", 0.3721, 0.4025, 0.5533]]}, "definitions": "The barrier for holes is the channel's valence edge less the insulator's, and that for electrons is the insulator's conduction edge less the channel's. By our own rule, the glass's valence edge passes over one filled level for every 20 anions, which in oxides usually puts it 0.2 to 0.7 eV under the highest, and with nitrogen can put it further. Its conduction edge passes over up to as many empty levels that are spread over fewer than ten atoms.", "notes_on_the_results": {"caveats": ["The channel has next to no gap in this calculation, and any that the real one has would lower the barrier for electrons."]}, "run_times": ["r²SCAN and HSE06 on the channel's crystal in our DFT code (8 atoms): 59 s on 16 vCPUs (AMD EPYC).", "melt, quench and vibrations of the glass with PET-MAD, 6 runs (125 atoms): 2,697 to 4,099 s each on 4 vCPUs (AMD EPYC).", "r²SCAN relaxation of the glass in our DFT code, 6 runs (125 atoms): 99 to 333 s each on 16 vCPUs (AMD EPYC, Intel Xeon).", "levels of the glass in our DFT code, once with HSE06 and twice with dielectric-dependent PBE0, 6 runs (125 atoms): 133 to 356 s each on 16 vCPUs (AMD EPYC, Intel Xeon).", "melt and quench of the insulator on the channel with PET-MAD, 10 runs (314 atoms): 1,057 to 1,584 s each on 16 vCPUs (AMD EPYC, Intel Xeon).", "r²SCAN relaxation of the stack in our DFT code, 10 runs (314 atoms): 298 to 627 s each on 16 vCPUs (AMD EPYC, Intel Xeon)."]}